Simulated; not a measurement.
{"formula": "LaMgCuAg", "space_group": "F-43m", "property": "relaxed structure and formation energy", "method": {"name": "r²SCAN", "program": "dft", "known_error": "On alloys and other crystals with few anions or none in our tests, it missed measured formation enthalpies by 0.05 eV per atom and volumes by 1.5% on average. Its competing phases and elements may have used any of our builds. Put on one zero, their energies agreed within 0.13 meV per atom in nine of ten, but about one magnetic run in fifty ended in another state."}, "notes": ["A learned potential took the relaxation's first steps, and DFT finished it. No distortion of lower symmetry was looked for, except any that an order of spins or orbitals brings, so the crystal may be unstable against one.", "The hull is built from a list of measured and predicted phases of these elements, in the same method. Most of those were relaxed by a learned potential and then loosely by DFT, which in a few left the potential's cell as it was.", "In our tests the cohesive energies of 22 transition metals missed by 0.4 eV per atom on average, and a compound carries its elements' errors in proportion.", "The states at the Fermi level are averaged over about 0.1 eV.", "The formation energy is relative to double hcp La, hcp Mg, fcc Cu and fcc Ag.", "Our list of phases has no other structure of this formula, so none was compared."], "values": {"formation_energy_eV_per_atom": -0.161, "energy_above_hull_meV_per_atom": 75, "cohesive_energy_eV_per_atom": 3.26, "band_gap_eV": 0.0, "states_at_fermi_level_per_eV_per_atom": 1.07, "unenhanced_sommerfeld_coefficient_mJ_per_K2_per_mol_of_atoms": 2.53, "density_g_per_cm3": 6.29, "volume_Å3_per_atom": 22.09, "magnetic_order": "none", "dimensions_of_bonding": 3, "is_polar": false, "nearest_neighbours_Å": {"La–Ag": 3.06, "La–Cu": 3.06, "Mg–Cu": 3.06}, "neighbours": {"La": "4 Cu at 3.06 Å, 4 Ag at 3.06 Å and 6 Mg at 3.54 Å", "Mg": "4 Cu at 3.06 Å, 4 Ag at 3.06 Å and 6 La at 3.54 Å", "Cu": "4 La at 3.06 Å, 4 Mg at 3.06 Å and 6 Ag at 3.54 Å", "Ag": "4 La at 3.06 Å, 4 Mg at 3.06 Å and 6 Cu at 3.54 Å"}, "lowest_mixture_of_other_formulas": [{"formula": "LaMgAg", "space_group": "P-62m", "share_of_atoms": 0.517, "formation_energy_eV_per_atom": -0.268, "structure_is_from": "the Materials Project"}, {"formula": "LaMgCu5", "space_group": "Pnma", "share_of_atoms": 0.35, "formation_energy_eV_per_atom": -0.171, "structure_is_from": "Alexandria"}, {"formula": "La4Mg3Ag10", "space_group": "Cmce", "share_of_atoms": 0.094, "formation_energy_eV_per_atom": -0.288, "structure_is_from": "the Materials Project"}, {"formula": "LaMg2Ag4", "space_group": "I4/mmm", "share_of_atoms": 0.039, "formation_energy_eV_per_atom": -0.273, "structure_is_from": "OQMD"}], "energy_above_that_mixture_meV_per_atom": 75}, "structure": {"cell": {"a": 7.071}, "sites": [["La", "4a", 0, 0, 0], ["Mg", "4b", 0.5, 0.5, 0.5], ["Cu", "4c", 0.25, 0.25, 0.25], ["Ag", "4d", 0.75, 0.75, 0.75]], "relaxed_in": "r²SCAN", "before_relaxation": {"source": "a calculated one from the Alexandria database", "space_group": "F-43m", "cell": {"a": 7.101}, "sites": [["La", "4a", 0, 0, 0], ["Mg", "4b", 0.5, 0.5, 0.5], ["Cu", "4c", 0.25, 0.25, 0.25], ["Ag", "4d", 0.75, 0.75, 0.75]]}}, "notes_on_the_results": {"notes": ["No lower state came from starting with parallel or opposed spins."]}, "run_times": {"relaxation_and_ground_state": ["The learned potential PET-MAD, first guess at the structure, which DFT may not use (4 atoms): 12 s on 4 vCPUs (AMD EPYC).", "r²SCAN single point, 9 runs: from 6 s (4 atoms, 432 k-points, light settings) to 24 s (8 atoms, 216 k-points, spin-polarised, light settings) on 4 vCPUs (AMD EPYC), summing to 95 s.", "r²SCAN relaxation, 2 runs (4 atoms): 10 s (432 k-points, 4 steps) and 15 s (13×13×13 k-mesh, 3 steps) on 4 vCPUs (AMD EPYC).", "r²SCAN single point with band energies (4 atoms, 8×8×8 k-mesh, bands at 96 k-points): 10 s on 4 vCPUs (AMD EPYC).", "Together these used 9.5 vCPU-minutes."]}}